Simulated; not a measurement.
{"formula": "Ti3Mn2Fe", "space_group": "P4/mmm", "property": "magnetic moments under pressure", "method": {"name": "r²SCAN, from cells of slightly less and more volume with the shape and atoms relaxed, at 0 K", "program": "dft", "known_error": "In our tests of r²SCAN on three strongly magnetic metals, the net moment's fall with pressure was within 12% of the measured one in two of them, but three times too small in YFe₂, and in 29 crystals whose d ln m/d ln V was 1 or more, another meta-GGA found no magnetic order in half, and typically differed by a factor of two in the rest."}, "notes": ["r²SCAN can give V, Cr or Mn moments that are too large, or that the real metal lacks, and may then make it far too soft. In one test, on ten metals in which a third or more of the atoms were of those elements and had at least 1 μB, three bulk moduli were 24 to 43% below the measured ones, and the rest within 18%.", "The remaining notes are on the crystal's structure and ground state.", "r²SCAN puts the magnetic metals Cr, Fe and Co too low in energy beside many of their compounds, so one that has been made can seem unstable, most of all where that element is among its competing phases.", "r²SCAN can give a metal moments that are too large, or that the real one lacks, and can choose the wrong order."], "structure": {"cell": {"a": 3.004, "c": 9.026}, "sites": [["Ti", "1a", 0, 0, 0], ["Ti", "2g", 0, 0, 0.3377], ["Mn", "2h", 0.5, 0.5, 0.1666], ["Fe", "1d", 0.5, 0.5, 0.5]], "relaxed_in": "r²SCAN", "starting_structure": "a calculated one from the Alexandria database"}, "values": {"log_moment_slope_with_log_volume": 5.54, "hydrostatic_bulk_modulus_GPa": 68.9}, "ground_state": {"method": "r²SCAN", "program": "dft", "energy_above_hull_meV_per_atom": 5, "magnetic_order": "ferrimagnetic"}, "notes_on_the_results": {"notes": ["With 2% less and more volume (steps of 0.02 in ln V), and the shape and atoms relaxed, in the same magnetic order, the pressure changes by +1.54 and −1.22 GPa, which is a bulk modulus of 68.9 GPa. Each 1% of volume changes a by 0.31% and c by 0.37%.", "The integral of the spin density's size, which is 1.50 μB per atom, changes by −11.56% when squeezed and by +10.60% when stretched, so d ln m/d ln V is 5.54. The net moment changes by −0.216 and +0.223 μB per formula unit."]}, "run_times": {"this_property": ["r²SCAN relaxation in a fixed cell, 7 runs (6 atoms, 1,024 k-points, spin-polarised): from 15 s (2 steps) to 21 s (3 steps) on 16 vCPUs, summing to 2.0 min."]}}